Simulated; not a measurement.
{"formula": "AgAu4Zn5", "space_group": "P4/mmm", "property": "optical response and colour of a metal", "method": {"name": "r²SCAN", "program": "dft", "known_error": "In our tests on 21 metals, its reflectance near 633 nm missed the measured one by 4 percentage points in the median, but by 19 to 28 in copper, TiN and AuAl₂, and in an earlier test by 38 in VN."}, "notes": ["The spectrum is that of independent particles, without local fields or spin–orbit coupling. The free electrons' damping isn't calculated, but taken as 0.1 eV. The transitions between bands are smeared by 0.1 eV, and their lifetimes, which would smooth peaks and dips, are left out.", "A reflectance is a flat surface's at normal incidence, and the colour is that of its mirror reflection in daylight. They and ε are means over polarisations. The film is free-standing and has that mean ε, and the sunlight is AM1.5G. The sphere is far smaller than the wavelength, and a value for a range is a mean over photon energy. The dip is the lowest clear local minimum from 390 to 750 nm, and its place is only rough.", "r²SCAN puts the filled d bands of Au too high, so any transitions from them begin too low, in a true metal by some tenths of an eV.", "The lowest plasmon is taken as the first energy at which ε₁ rises through zero with an ε₂ under 2, or under 5 if that zero is sharp. The strongest peak of energy loss can lie far higher. Over 8 eV ε₁ often grazes zero, so the plasmon can be many eV wide, and another zero could have counted. Its energy hasn't been tested against measurement."], "structure": {"cell": {"a": 3.179, "c": 15.418}, "sites": [["Ag", "1a", 0, 0, 0], ["Au", "2g", 0, 0, 0.1989], ["Au", "2g", 0, 0, 0.3998], ["Zn", "1d", 0.5, 0.5, 0.5], ["Zn", "2h", 0.5, 0.5, 0.1012], ["Zn", "2h", 0.5, 0.5, 0.2996]], "relaxed_in": "r²SCAN", "starting_structure": "a calculated one from the Alexandria database"}, "values": {"unscreened_plasma_energy_of_free_electrons_eV": 8.83, "least_unscreened_plasma_energy_over_polarisations_eV": 8.53, "polarisation_of_plasmon_and_onset": "none, as they are those of the mean ε", "lowest_plasmon_eV": 11.48, "interband_onset_eV": null, "reflectance_percent": {"450 nm": 63, "550 nm": 65, "633 nm": 72, "650 nm": 76}, "permittivity_at_633_nm": {"ε1": -11, "ε2": 9.2}, "dip_in_reflectance": {"wavelength_nm": 450, "reflectance_percent": 63}, "interband_ε2": {"0.5 eV": 47, "0.75 eV": 23, "1 eV": 8.1, "1.25 eV": 4.6, "1.5 eV": 3.4, "2 eV": 9.0, "3 eV": 10, "5 eV": 3.3}, "plasmonic_quality_−ε1/ε2_at_633_nm": 1.2, "colour_CIELAB": {"L*": 85, "a*": 2, "b*": 2, "C*": 3}, "sunlight_absorbed_by_an_opaque_piece_percent": 18, "daylight_through_a_10_nm_film_percent": 31, "width_of_hyperbolic_range_eV": 0.0, "absorption_of_a_small_sphere_in_water_um2_per_um3": {"400 to 700 nm": 18, "700 to 1350 nm": 1.1}, "mean_interband_ε2_from_800_to_2500_nm": 14}, "ground_state": {"method": "r²SCAN", "program": "dft", "energy_above_hull_meV_per_atom": 18, "magnetic_order": "none"}, "notes_on_the_results": {"notes": ["The free electrons' plasma energy is 8.83 eV (9.0 across c and 8.5 along c). The mean ε₁ first rises through zero at 6.47 eV, but with an ε₂ of 3.1 that is too damped to count as a plasmon. With such a loss a zero counts only if its width is under a fifth of its energy, and this one's width is more than that energy. The lowest zero that is sharp, or has little loss, is the plasmon at 11.48 eV.", "Up to 8 eV, the mean ε₂ of the transitions between bands has a local peak of 12 at 2.3 eV. It is already over 1 at 0.3 eV, the lowest energy that is looked at, so no onset is given. A clear window, in which it stays under 1 just above the plasmon, is looked for only where the plasmon lies under 5 eV.", "Between 0.5 and 5 eV, a small sphere of it in water absorbs with its most prominent peak at 4.95 eV, where its cross-section for each volume is 132 μm² per μm³ and ε is −2.1 + 3.4i. The sphere's plasmon needs ε₁ near −3.5 and a small ε₂.", "From 6.41 eV to 6.51 eV, ε₁ is negative for one polarisation and positive for another. But to count as hyperbolic it has to be larger in size than ε₂ in both, and no such range is 0.05 eV wide. Within that stretch it comes nearest at 6.45 eV, where ε is −0.04 + 3.1i across c and 0.04 + 3.1i along c."]}, "run_times": {"this_property": ["r²SCAN single point with independent-particle optics (10 atoms, 392 k-points, 128 bands, k·p interpolation between the k-points): 93 s on 4 vCPUs (AMD EPYC)."]}}